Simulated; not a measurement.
{"formula": "Ca2B8O13(OH)2", "space_group": "P-1", "property": "Bader charges", "method": {"name": "r²SCAN, with Bader's analysis of the density", "program": "our DFT code", "known_error": "In our tests on over 100 crystals, our DFT code's and VASP's mean charges of an element differed by 0.01 e in the median, and by about 0.3 e at most, in perchlorates, where our DFT code's match a calculation with all the electrons."}, "notes": ["Sites are numbered by element in the order of the structure's list, and are given only where an element's atoms differ by 0.05 e or more.", "A Bader charge is not an oxidation state: in a salt it's usually smaller, and in an alloy it also counts how the atoms share the space.", "Our own script averages the atoms' charges, and gives any maximum of the density on a bond between two like atoms of a non-metal or metalloid to those atoms.", "The remaining notes are on the crystal's structure and ground state.", "The gap in r²SCAN is typically 20 to 30% too narrow, by our tests."], "values": {"mean_charges_e": {"Ca": 1.68, "H": 0.61, "B": 2.44, "O": -1.61}, "charges_of_unlike_sites_e": {"O1": -1.64, "O2": -1.63, "O3": -1.64, "O4": -1.63, "O5": -1.42, "O6": -1.44, "O7": -1.63, "O8": -1.63, "O9": -1.64, "O10": -1.64, "O11": -1.63, "O12": -1.63, "O13": -1.63, "O14": -1.63, "O15": -1.62}, "mean_basin_volumes_Å3": {"Ca": 12.1, "H": 2.1, "B": 1.4, "O": 14.7}}, "structure": {"cell": {"a": 6.419, "b": 9.333, "c": 10.029, "alpha": 116.96, "beta": 90.79, "gamma": 99.08}, "sites": [["Ca", "2i", 0.0137, 0.176, 0.2196], ["Ca", "2i", 0.3262, 0.1833, 0.6699], ["H", "2i", 0.3265, 0.1421, 1.0036], ["H", "2i", 0.3393, 0.3616, 0.9911], ["B", "2i", 0.0682, 0.1921, 0.9218], ["B", "2i", 0.0811, 0.4036, 0.6272], ["B", "2i", 0.2286, 0.8278, 0.472], ["B", "2i", 0.247, 0.9411, 0.2798], ["B", "2i", 0.2653, 0.532, 0.3437], ["B", "2i", 0.2887, 0.7395, 0.0212], ["B", "2i", 0.4206, 0.6097, 0.7604], ["B", "2i", 0.4399, 0.8419, 0.6886], ["O", "2i", 0.0015, 0.2398, 0.5529], ["O", "2i", 0.0262, 0.9179, 0.2297], ["O", "2i", 0.0496, 0.4846, 0.3495], ["O", "2i", 0.0926, 0.7464, 0.9722], ["O", "2i", 0.1767, 0.0957, 0.9798], ["O", "2i", 0.2202, 0.3207, 0.9146], ["O", "2i", 0.2795, 0.9533, 0.4274], ["O", "2i", 0.2879, 0.4469, 0.6781], ["O", "2i", 0.2991, 0.908, 0.6356], ["O", "2i", 0.3387, 0.7236, 0.721], ["O", "2i", 0.3479, 0.1022, 0.2863], ["O", "2i", 0.3504, 0.6926, 0.3938], ["O", "2i", 0.3555, 0.8119, 0.1718], ["O", "2i", 0.3626, 0.4024, 0.2808], ["O", "2i", 0.4313, 0.6687, 0.923]], "relaxed_in": "r²SCAN", "starting_structure": "a measured one from the Crystallography Open Database"}, "ground_state": {"method": "r²SCAN", "program": "our DFT code", "energy_above_hull_meV_per_atom": 0, "magnetic_order": "none"}, "run_times": {"this_property": ["Our DFT code, r²SCAN single point with Bader charges (54 atoms, 80 k-points): 51 s on 16 vCPUs (AMD EPYC)."]}}